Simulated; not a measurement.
{"formula": "Ru2SnP", "space_group": "Pmmn", "property": "relaxed structure and formation energy", "method": {"name": "r²SCAN", "program": "dft", "known_error": "On compounds other than oxides and halides in our tests, it missed measured formation enthalpies by 0.06 eV per atom and volumes by 1.6% on average. Its competing phases and elements may have used any of our builds. Put on one zero, their energies agreed within 0.13 meV per atom in nine of ten, but about one magnetic run in fifty ended in another state."}, "notes": ["A learned potential took the relaxation's first steps, and DFT finished it. No distortion of lower symmetry was looked for, except any that an order of spins or orbitals brings, so the crystal may be unstable against one.", "The values with spin–orbit coupling rest on a further run, with no atom moved. All the others leave it out.", "The hull is built from a list of measured and predicted phases of these elements, in the same method. Most of those were relaxed by a learned potential and then loosely by DFT, which in a few left the potential's cell as it was.", "In our tests the cohesive energies of 22 transition metals missed by 0.4 eV per atom on average, and a compound carries its elements' errors in proportion.", "The states at the Fermi level are averaged over about 0.1 eV.", "Our list of phases has no other structure of this formula, so none was compared.", "r²SCAN puts grey tin, the reference for Sn, about 0.1 eV per atom too far below white tin, the metal (against the real difference in Mehl et al., arXiv:2010.07168). So a metal's formation energy can be about 0.1 eV too high for each Sn atom, as our fit to measured intermetallics also finds, with a wide scatter. That changes its energy above the hull only where elemental Sn is a competing phase."], "structure": {"origin_choice": 2, "cell": {"a": 3.464, "b": 5.766, "c": 6.461}, "sites": [["Ru", "4e", 0.25, 0.0067, 0.1873], ["Sn", "2a", 0.25, 0.25, 0.5596], ["P", "2b", 0.25, 0.75, 0.9076]], "relaxed_in": "r²SCAN", "before_relaxation": {"source": "a guess, made by putting other elements into another crystal's structure, and relaxing or resizing it with learned potentials", "space_group": "Pmmn", "origin_choice": 2, "cell": {"a": 3.467, "b": 5.719, "c": 6.467}, "sites": [["Ru", "4e", 0.25, 0.0036, 0.1848], ["Sn", "2a", 0.25, 0.25, 0.5592], ["P", "2b", 0.25, 0.75, 0.9015]]}}, "values": {"formation_energy_eV_per_atom": -0.448, "energy_above_hull_meV_per_atom": 0, "cohesive_energy_eV_per_atom": 5.26, "band_gap_eV": 0.0, "states_at_fermi_level_per_eV_per_atom": 0.51, "unenhanced_sommerfeld_coefficient_mJ_per_K2_per_mol_of_atoms": 1.21, "density_g_per_cm3": 9.05, "volume_Å3_per_atom": 16.13, "magnetic_order": "none", "formation_energy_with_spin_orbit_eV_per_atom": -0.444, "band_gap_with_spin_orbit_eV": 0.0, "states_at_fermi_level_with_spin_orbit_per_eV_per_atom": 0.51, "dimensions_of_bonding": 3, "is_polar": false, "nearest_neighbours_Å": {"Ru–P": 2.31, "Ru–Sn": 2.78}, "neighbours": {"Ru": "3 P (2 at 2.31 and 1 at 2.34 Å), 3 Sn (1 at 2.78 and 2 at 2.80 Å) and 4 Ru (1 at 2.81, 1 at 2.96 and 2 at 2.98 Å)", "Sn": "6 Ru (2 at 2.78 and 4 at 2.80 Å) and 6 Sn (4 at 3.45 and 2 at 3.46 Å)", "P": "6 Ru (4 at 2.31 and 2 at 2.34 Å) [distorted PRu₆ trigonal prism]"}, "lowest_mixture_of_other_formulas": [{"formula": "Ru3P2", "space_group": "P-3m1", "share_of_atoms": 0.625, "formation_energy_eV_per_atom": -0.557, "structure_is_from": "Alexandria"}, {"formula": "Ru3Sn7", "space_group": "Im-3m", "share_of_atoms": 0.25, "formation_energy_eV_per_atom": -0.166, "structure_is_from": "the Materials Project"}, {"formula": "Ru2Sn3", "space_group": "P-4c2", "share_of_atoms": 0.125, "formation_energy_eV_per_atom": -0.151, "structure_is_from": "the Materials Project"}], "energy_above_that_mixture_meV_per_atom": -39}, "notes_on_the_results": {"notes": ["Through its 3 P, Ru shares edges with 3 Ru, and corners with 9 Ru (Ru–P–Ru 79 to 149°). That count leaves out Sn.", "The formation energy is relative to hcp Ru, grey Sn and black P (measured enthalpies usually start from red P or else from white P, which lies higher).", "The relaxed crystal is itself among the listed phases, one built by analogy with a form of Ni₂SnP.", "No lower state came from starting with parallel or opposed spins."]}, "run_times": {"relaxation_and_ground_state": ["The learned potential PET-MAD, first guess at the structure, which DFT may not use (8 atoms): 10 s on 4 vCPUs (AMD EPYC).", "r²SCAN single point, 11 runs (8 atoms): from 6 s (72 k-points, spin-polarised) to 27 s (240 k-points, spin-polarised, light settings) on 4 vCPUs (AMD EPYC), summing to 2.4 min.", "r²SCAN single point, 2 runs (16 atoms, spin-polarised, light settings): 11 s (120 k-points) and 12 s (135 k-points) on 16 vCPUs (AMD EPYC).", "r²SCAN relaxation (8 atoms, 320 k-points, 6 steps): 11 s on 16 vCPUs (AMD EPYC).", "r²SCAN single point with band energies (8 atoms, 360 k-points, bands at 300 k-points): 9 s on 16 vCPUs (AMD EPYC).", "r²SCAN single point with density of states (8 atoms, 180 k-points, 1,440-point k-mesh for the density of states): 11 s on 16 vCPUs (AMD EPYC).", "r²SCAN+SOC single point with density of states (8 atoms, 180 k-points, 1,440-point k-mesh for the density of states): 24 s on 16 vCPUs (AMD EPYC).", "Together these used 31 vCPU-minutes."]}}